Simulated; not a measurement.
{"formula": "Sr7Zr(BO3)6", "space_group": "R-3", "property": "point defect", "of": {"defect": "N on O's site", "site": ["O", "18f", 0.0423, 0.1575, 0.3837]}, "method": {"name": "r²SCAN supercell at one k-point, searched from several starting structures in PBEsol, relaxed in VASP, given its energies by single points in our DFT code, corrected for its size, and set against HSE06's band edges", "program": "VASP 6.6.1 for the supercells' structures, with our DFT code for their energies, our DFT code for the band edges and the permittivity, and pydefect 0.10.1 for the correction", "known_error": "Twenty-four acceptors' levels were 0.26 eV from measured ones on average, and mostly too deep; formation energies were 0.5 eV off for Schottky and Frenkel pairs, nearly all in halides, and a like calculation of neutral oxygen vacancies was 0.8 eV off. All those tests but the oxygen vacancies' had VASP's energies for the supercells, and not our DFT code's. The cells weren't relaxed again in our DFT code, which would usually change the energies only slightly. A capture's relaxation and emission peak are more sensitive to that."}, "notes": ["The remaining notes are on the crystal's structure and ground state.", "The gap in r²SCAN is typically 20 to 30% too narrow, by our tests."], "caution": "Some of these results are doubtful; see the notes after them.", "structure": {"cell": {"a": 12.511, "c": 9.448}, "sites": [["Sr", "3a", 0, 0, 0], ["Sr", "18f", 0.0415, 0.4618, 0.3177], ["Zr", "3b", 0, 0, 0.5], ["B", "18f", 0.055, 0.1997, 0.2426], ["O", "18f", 0.0093, 0.7441, 0.7973], ["O", "18f", 0.0423, 0.1575, 0.3837], ["O", "18f", 0.0501, 0.8678, 0.1564]], "relaxed_in": "r²SCAN", "starting_structure": "a calculated one from the Materials Cloud three-dimensional crystals database, as copied in the data set Massive Atomic Diversity"}, "values": {"host_band_gap_eV": 5.86, "stable_charges": [1, 0, -1], "transition_levels": [{"charges": "+1/0", "above_valence_band_eV": null, "below_conduction_band_eV": null}, {"charges": "0/-1", "above_valence_band_eV": 2.24, "below_conduction_band_eV": 3.62}], "formation_energy_with_fermi_level_at_valence_band_top_eV": {"+1": null, "0": 2.61, "-1": 4.85}, "formation_energy_with_fermi_level_in_mid_gap_eV": 1.92, "growth_for_these_energies": {"favours_the_defect": "most", "chemical_potentials_from_elements_at_0_K_eV": {"N": -1.03, "O": -3.43}, "in_equilibrium_with": ["N₂ gas at 1000 K and 1 bar", "solid Sr₃(BO₃)₂ from the Materials Project", "solid BN from the Materials Project", "solid Sr₂Zr₇O₁₆ from the Materials Project"]}, "unpaired_electrons": {"+1": null, "0": 1, "-1": 0}, "capture_of_a_carrier": {"charge_before": 0, "captures": "electron", "zero_phonon_line_eV": 3.62, "relaxation_energy_eV": 1.27, "mean_phonon_energy_meV": 77, "huang_rhys_factor": 16.6, "classical_barrier_to_nonradiative_capture_eV": 1.08, "emission_peak_if_radiative_eV": 2.34, "emission_width_at_300_K_eV": 0.77}}, "ground_state": {"method": "r²SCAN", "program": "our DFT code", "energy_above_hull_meV_per_atom": 0, "magnetic_order": "none"}, "notes_on_the_results": {"notes": ["Charges from +1 to −1 were calculated, in a supercell of 64 atoms whose images lie 9.6 Å apart. There, at one mean-value k-point, away from Γ, VASP relaxed eleven defect structures with PBEsol, and then, with r²SCAN, the best at each charge that the defect held. A relaxation stops, often at its first step in the second functional, once it is predicted to gain under 4 meV more in the first or 8 meV in the second, and that gain is counted. One that runs out of steps may have up to 50 meV left. The size correction (after Kumagai and Oba) uses a static permittivity of 10.5 to 11.0 by axis. Of three sites it is on the one that is lowest at a charge of −1, by 0.88 and 1.05 eV in PBEsol. Its other charges were started only there, and on another site its levels may differ.", "Aligned by the mean electrostatic potential, HSE06's valence-band top lies 0.83 eV below r²SCAN's, and its conduction-band bottom 0.36 eV above r²SCAN's, whose gap is 4.67 eV with the supercell's settings. Unless it is said below, a deep level stays put while those edges move, so its depth changes by that edge's shift.", "The formation energies and levels are from single points in our DFT code with r²SCAN, at the same k-point, on the structures that VASP relaxed: the perfect cell's and the defect's at charges of +1, 0 and −1. The elements' energies are our DFT code's too, as the chemical potentials are. The structures, the spins, the orbitals that decide which states count and the relaxation that follows a capture are VASP's. So are r²SCAN's own gap and band edges above, and the energy by which the perfect crystal traps a carrier, which therefore compares only roughly with the energies here.", "At a charge of −1, it has 1 B at 1.44 Å and 1 Zr at 1.98 Å, where O had 1 B at 1.41 Å and 1 Zr at 2.08 Å. At a charge of 0, with one unpaired electron and 68% of the atoms' spin on one N, it has 1 B at 1.44 Å and 1 Zr at 2.15 Å, where O had 1 B at 1.41 Å and 1 Zr at 2.08 Å. At a charge of +1, it has 1 B at 1.41 Å and 1 O at 1.70 Å, where O had 1 B at 1.41 Å and 1 Zr at 2.08 Å (of which 1 Zr is now 2.33 Å away), and lies 0.3 Å off the site.", "At a charge of 0 the defect can capture an electron from the conduction-band bottom, which frees 3.62 eV. The atoms then move, by 2.3 amu^½ Å in mass-weighted distance, and give 1.27 eV to phonons, so the emission peaks at 2.34 eV. Of that relaxation, 0.49 eV is the correction for the cell's size, mostly for the ions' polarisation beyond it. The motion and its forces are only those within the cell. By the forces that set off that motion, the phonons' mean energy is 77 meV, and so the Huang–Rhys factor is 17. That makes the band 0.74 eV wide at half its height in the cold, and 0.77 eV at 300 K. The two states' parabolas cross 1.1 eV up, which is the classical barrier to capture without light. Any error in HSE06's gap passes into these energies. Stiff modes rule the phonons' mean energy, so the Huang–Rhys factor is a lower bound. The electron is taken from its band's edge, though by this method it first traps itself in this crystal, by 1.13 eV, which would lower the zero-phonon line by as much. In our tests in GaN, this method's emission peaks were 0.15 to 0.9 eV too low.", "N₂ and O₂ are taken as no richer than at 1000 K and 1 bar, and all else is at 0 K. With the Fermi level less than 1.01 eV below the conduction-band bottom its energy is below zero, so it would form until it had pushed the Fermi level back.", "The level (+1/0) lies inside r²SCAN's own valence band, and would leave the gap if it moved with that edge to HSE06's. By this method, the last hole at a charge of +1 is bound hardly more deeply, if at all, than one that traps itself in the perfect crystal, which gains 1.04 eV with its self-interaction avoided. So it may belong or pass to the host, and that charge may not be stable. Only the nearest neighbours are listed, so longer bonds may be left out. HSE06 often makes so wide a gap too narrow, by a few tenths of an eV or, in the widest, by over 2 eV, so levels may lie further from one edge or both than is given, and one just inside the true gap may be missed. The edges' error also passes into the formation energies of charged states, and of those with a shallow or localised carrier.", "With two or more holes, this defect may have a lower structure than the search found, since the atoms around it can then bond or move in more ways than were tried. So the values that this is likeliest to change aren't given, and the others are for the structures that were found."]}, "run_times": {"this_property": ["Our DFT code, r²SCAN single point (32 atoms, 3×3×3 k-mesh): 14 s on 4 vCPUs (AMD EPYC).", "Our DFT code, HSE06 single point with band energies (32 atoms, 3×3×3 k-mesh, bands at 1 k-point): 97 s on 16 vCPUs (AMD EPYC).", "Our DFT code, r²SCAN single point with band energies (32 atoms, 54 k-points, bands at 4 k-points): 9 s on 16 vCPUs (AMD EPYC).", "Our DFT code, r²SCAN DFPT Γ-point phonons, permittivity and Born charges with their ground state (32 atoms, 3×3×3 k-mesh, further k-points of its own for the field's response): 60 s on 16 vCPUs (AMD EPYC).", "pydefect, finite-size charge corrections, 12 runs: 2 to 3 s each on 4 vCPUs, summing to 25 s.", "Our DFT code, r²SCAN single point, 4 runs (64 atoms, 1 k-point): from 18 s (charged cell) to 35 s (spin-polarised) on 4 vCPUs (Intel Xeon), summing to 94 s.", "Its runs, timed or not, include those on the perfect crystal, and any on an element, but not those behind its hull of competing phases."]}}